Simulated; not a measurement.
{"formula": "Ag2Mn3Br8", "space_group": "R-3m", "property": "magnetic ordering temperature, exchange couplings and magnons", "method": {"name": "r²SCAN+U+rVV10 (U = 1.7 eV on Mn) fit to collinear orders' energies, with a classical Monte Carlo", "program": "The DFT code and UppASD 6.0.2", "known_error": "On oxides and fluorides with a U it was mostly too low, and came within a quarter of the measured ordering temperature for 7 of 9 in our first test but only 1 of 11 in a second, where it gave 0.1 to 2 times the measured one, and it was far too high for a ferromagnetic iodide."}, "notes": ["These values belong to the calculated collinear order, which may well not be the real one, and another order would have others.", "The couplings are from the energies of collinear orders, with the relaxed crystal held. 11 runs were made, in cells of up to 26 atoms. The k-meshes have 16 to 27 points.", "The model leaves out anisotropy, which can hold a collinear order against a small gain.", "The Curie–Weiss temperature is much rougher than an ordering temperature, and can have the wrong sign where couplings compete.", "A coupling's neighbours are the number of such pairs that an atom of its first site has, on average.", "With the same couplings, quantum spins S would have mean-field and Curie–Weiss temperatures (S + 1)/S times as large as these classical ones.", "With a U the couplings and magnons may still be too strong. Classical spins order too low, which can hide that in the temperature.", "The remaining notes are on the crystal's structure and ground state.", "In our tests on five chlorides and bromides, the gap in r²SCAN with a U was up to 1.5 eV too narrow.", "r²SCAN+U+rVV10 can choose the wrong magnetic order, or give one to a crystal that really has none."], "caution": "Some of these results are doubtful; see the notes after them.", "structure": {"cell": {"a": 7.713, "c": 20.293}, "sites": [["Ag", "6c", 0, 0, 0.3362], ["Mn", "9d", 0.5, 0, 0.5], ["Br", "6c", 0, 0, 0.0919], ["Br", "18h", 0.1632, 0.8368, 0.2426]], "relaxed_in": "r²SCAN+U+rVV10 (U = 1.7 eV on Mn)", "starting_structure": "a calculated one, made by putting other elements into a structure from the Materials Project or the Crystallography Open Database and relaxing it with the learned potential PET-OMat"}, "values": {"neel_temperature_K": null, "mean_field_temperature_K": null, "curie_weiss_temperature_K": -1.3, "model_keeps_the_order": false, "magnon_bandwidth_meV": null, "mean_spins_with_what_they_induce_μB": {"Mn": 5.0}, "chief_couplings": [{"pair": "Mn–Mn", "distance_Å": 3.86, "neighbours": 4, "spins": "parallel", "J_meV": 0.67}, {"pair": "Mn–Mn", "distance_Å": 7.12, "neighbours": 4, "spins": "opposed", "J_meV": -0.27}, {"pair": "Mn–Mn", "distance_Å": 7.71, "neighbours": 2, "spins": "parallel", "J_meV": -0.34}, {"pair": "Mn–Mn", "distance_Å": 7.71, "neighbours": 4, "spins": "parallel", "J_meV": -0.32}]}, "ground_state": {"method": "r²SCAN+U+rVV10", "program": "dft", "energy_above_hull_meV_per_atom": 34, "magnetic_order": "antiferromagnetic"}, "notes_on_the_results": {"notes": ["They are fitted to E = −Σ J e·e over pairs of unit vectors, so a positive J favours parallel spins. There are 5 couplings, out to 7.7 Å, which take in those of longer bonds. Of the couplings, 1 is too small to tell from none, and taken as none. The fit misses the energies by 0.15 meV per spin, where those energies span 2.5 meV per spin. So large a misfit could hide weak couplings that matter, so the results are rough.", "All of one atom's couplings add up to: Mn +1.80 meV. In such a sum each counts as positive where it favours this order. In the model, parallel spins lie 1.1 meV per spin above this order, with the structure held.", "Cooled in UppASD, the model ends in a spiral or canted state, 0.51 meV per spin below this order. That gain is 36.3% of the cooled state's energy. In that state the Mn–Mn pairs at 3.86 Å that are parallel in this order have a mean cosine of +0.56, and the Mn–Mn pairs at 7.71 Å that are parallel in this order have a mean cosine of −0.22.", "In a classical Monte Carlo (UppASD) the cooled state orders at 4.5 K, against 11 K in mean field. Since that state isn't the collinear order that was calculated, neither of its temperatures is given as a value."]}, "run_times": {"this_property": ["r²SCAN+U+rVV10 single point, 4 runs (spin-polarised): from 13 s (13 atoms, 3×3×3 k-mesh) to 35 s (26 atoms, 16 k-points) on 4 vCPUs (Intel Xeon), summing to 91 s.", "r²SCAN+U+rVV10 single point, 7 runs (26 atoms, spin-polarised): from 17 s (18 k-points) to 31 s (16 k-points) on 16 vCPUs (Intel Xeon), summing to 2.9 min.", "UppASD, classical Heisenberg Monte Carlo temperature scan with the model's ground state (6 spins and 42 couplings per cell, supercells of some thousands of spins): 35 s on 16 vCPUs (AMD EPYC).", "Together these used 62 vCPU-minutes."]}}